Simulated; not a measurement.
{"material": "amorphous SiO₂/largely crystalline HfO₂ with an oxide layer of 50% Na and 50% Tc, at 10.9×10¹⁴ cations/cm²", "family": "thinner and thicker dipole layers between amorphous silica and largely crystalline hafnia", "design": {"dopant": "Na", "codopant": "Tc", "share": 50, "cations": 12}, "added_cations_1e14_per_cm2": {"Na": 5.44, "Tc": 5.44}, "method": "Learned potentials made this structure. NEP89 quenched the two films, and PET-MAD relaxed them, and then, with every mass set to 25 u, melted the middle of the stack at 5000 K, held it at 3200 K for 4.5 ps, cooled it to 1400 K in 9 ps and then to 100 K, and relaxed it. r²SCAN at 500 eV (PAW, Γ point, dipole correction) then relaxed it for up to 12 steps, towards 0.12 eV/Å. Atoms tagged 0 stayed where the potentials put them, and those tagged 2 moved as one body. The undoped stacks' and crystalline oxides' values were calculated beforehand in the DFT code, with the same PAW files. A threshold shift is the vacuum step of a blank, which is the same stack with a layer of HfO₂, less this stack's. In trials with Tc alone, at eight cations a cell, no chain of bonds joined the silica to the hafnia in 8 of 11 cells. The shift of such a cell is that of two separate faces with the oxide between them, and not of a bonded gate stack. The blank's layer has as many cations as this one. What HSE06 adds to the blank is taken from a blank with eight. No cell was tested for whether bonds still join the silica to the hafnia.", "check_against_measurements": "At this dose the method failed its check. With La, Al and Y, mean shifts from the blank were 0.37 V off, where predicting no shift gives 0.29, though the three came out in the measured order. From the stack with no layer, which wasn't the check's zero, they were 0.20 V off. The measured values were interpolated or scaled from other doses, and the other elements and quantities are unchecked at this one. No measured shift was compared for Na. No measured shift was compared for Tc.", "limits": "There is no silicon channel, gate metal or fixed charge, and the layer was put at the interface by hand. The potentials have no explicit long-range electrostatics. PET-MAD's energies favour large dipoles more than r²SCAN's do, so it probably exaggerates differences between layers. The slab's free faces can set its gap. The melt's height is fixed by an assumed volume for each oxide, which the added thickness mostly repeats.", "note": "This is one small glass. Its step scatters from glass to glass by 0.6 to 1.2 V, depending on the layer, so only the mean of many is a prediction. A state's shares are as the DFT code divides it among the atoms, and another division would give other shares.", "zero_of_the_shifts": "The blank only adds HfO₂ to HfO₂, which should shift nothing, yet its vacuum step lies 0.41 ± 0.05 V from that of the stack with no layer, for an unknown cause. So the zero of these shifts is unsure by about that much, and those from the blank were mostly more negative than the measured ones.", "r2SCAN": {"vacuum_step_hafnia_less_silica_eV": 2.451, "slab_gap_eV": 0.897, "highest_filled_state_shares": {"O": 0.94, "Si": 0.0, "Hf": 0.05, "Tc": 0.0, "Na": 0.01}, "lowest_empty_state_shares": {"O": 0.45, "Si": 0.0, "Hf": 0.03, "Tc": 0.51, "Na": 0.01}, "threshold_shift_V": -4.58, "largest_force_left_eV_per_angstrom": 0.422, "dopants": {"Na": {"effective_coordination_number": 4.72, "oxygen_bond_angstrom": 2.361, "share_of_its_oxygens_on_Si": 0.32, "share_of_its_oxygens_on_Hf": 0.32}, "Tc": {"effective_coordination_number": 4.03, "oxygen_bond_angstrom": 1.735, "share_of_its_oxygens_on_Si": 0.04, "share_of_its_oxygens_on_Hf": 0.35}}, "Si_O_Si_bridges": 47, "oxygens_on_one_Si": 2, "O_O_bonds": 0}, "structure_from_the_learned_potentials": {"cell_angstrom": [10.5, 10.5, 32.0], "elements": "O Si O O O O O O O O O O O Si Si Si O O Si Si O O O O Si Si O Si Si O Si O Si O O O O Si O Si Si O O O Si O O O O O Si O O O O O O O Si O Si O Si O O Si Si Si Si O O O O Hf O O O Hf O O O Hf O O Hf O O Hf Hf O O Hf O O O O Hf O O O O Hf Hf O Hf O Hf Hf O Hf O O O Hf O O Hf O O Hf O O O Hf Hf O Hf O O O O Hf Hf O O Hf O O O O O Hf O O Tc O O O O Na Na O O O Na O O O O O Tc Na Na O O O O O Na Tc O O O O Tc O O Tc Tc O", "tags": "100110001110111100110010000011100110110001111101011010011110000111001100121121222111221122211111122121222221211212221121221121112212211221112221111111111111111111111111111111111111", "positions_angstrom": [[7.786, 9.222, 12.294], [8.002, 7.991, 5.997], [7.133, 3.147, 7.368], [7.971, 6.46, 9.327], [1.07, 6.217, 10.421], [8.863, 3.274, 5.46], [6.727, 7.056, 5.61], [1.797, 2.548, 8.447], [9.837, 7.374, 12.114], [8.024, 3.032, 19.209], [3.187, 7.711, 9.897], [3.029, 1.208, 6.533], [10.339, 9.924, 12.072], [6.787, 10.396, 13.078], [9.974, 3.348, 11.732], [3.32, 6.84, 13.326], [7.755, 9.486, 5.335], [6.931, 1.698, 5.111], [4.841, 4.964, 11.434], [3.806, 9.814, 12.216], [6.109, 5.636, 7.743], [7.339, 0.576, 7.471], [10.374, 3.372, 10.133], [2.779, 5.827, 8.348], [5.842, 5.8, 6.156], [6.678, 1.872, 8.238], [9.803, 2.257, 7.916], [6.895, 0.259, 5.913], [4.316, 8.79, 9.409], [1.806, 6.468, 12.858], [0.5, 6.232, 11.96], [10.271, 7.116, 8.128], [10.006, 3.238, 6.597], [2.394, 0.23, 12.13], [5.598, 3.526, 11.713], [5.298, 10.439, 5.915], [0.95, 4.664, 15.389], [6.925, 2.61, 11.382], [10.113, 4.796, 7.043], [2.876, 5.554, 6.749], [8.895, 7.682, 8.786], [7.034, 2.279, 9.756], [8.338, 3.372, 11.711], [5.674, 7.923, 9.135], [9.221, 8.821, 11.619], [0.249, 2.033, 12.331], [8.03, 8.326, 7.581], [3.405, 4.991, 10.658], [1.516, 6.285, 6.164], [5.13, 10.266, 13.025], [0.857, 0.627, 11.686], [4.183, 9.732, 8.08], [6.987, 1.235, 12.154], [0.881, 2.665, 5.948], [4.234, 6.1, 6.025], [9.131, 8.729, 9.987], [3.447, 8.392, 12.915], [4.368, 9.77, 10.681], [2.598, 6.187, 9.879], [3.01, 3.944, 6.555], [10.464, 6.344, 6.704], [6.355, 4.455, 5.341], [4.367, 0.51, 7.118], [10.416, 4.765, 12.336], [0.657, 0.863, 10.054], [6.336, 6.461, 9.128], [2.219, 2.569, 6.867], [7.271, 3.165, 5.755], [0.409, 2.188, 9.159], [5.898, 5.619, 10.399], [9.401, 7.14, 5.698], [5.075, 1.674, 8.021], [5.904, 1.933, 21.018], [9.188, 9.994, 26.461], [3.993, 4.872, 19.562], [4.256, 7.775, 19.425], [5.688, 8.531, 25.068], [9.302, 5.77, 22.818], [2.188, 0.754, 24.881], [2.189, 3.279, 25.069], [7.439, 0.788, 26.837], [5.545, 0.582, 22.636], [7.347, 1.833, 23.207], [0.392, 1.887, 23.31], [7.438, 7.412, 25.358], [3.937, 6.038, 26.829], [9.271, 4.381, 21.156], [3.921, 8.36, 21.529], [2.189, 9.996, 26.462], [3.94, 8.846, 26.889], [9.186, 0.748, 24.878], [4.116, 3.406, 21.253], [5.208, 9.992, 20.889], [0.515, 10.231, 18.385], [6.604, 4.611, 15.215], [3.94, 7.165, 23.266], [5.151, 0.761, 19.281], [3.939, 0.788, 26.833], [2.189, 8.529, 25.07], [6.146, 7.473, 15.192], [5.689, 6.005, 24.876], [0.401, 3.13, 21.668], [3.938, 2.163, 25.362], [9.188, 3.274, 25.073], [5.689, 4.748, 26.458], [7.435, 3.598, 26.888], [3.937, 7.415, 25.359], [2.104, 0.639, 19.475], [7.437, 8.846, 26.884], [2.208, 5.746, 22.738], [3.97, 1.952, 22.926], [0.44, 3.595, 26.888], [7.592, 7.195, 23.224], [5.689, 9.997, 26.461], [9.19, 8.525, 25.07], [0.436, 6.036, 26.838], [9.232, 0.411, 22.785], [2.366, 9.727, 20.886], [9.192, 5.998, 24.877], [2.092, 0.369, 22.782], [2.183, 6.003, 24.879], [3.939, 3.598, 26.887], [9.184, 1.817, 21.381], [7.556, 3.174, 21.611], [0.438, 7.409, 25.363], [4.054, 4.709, 22.869], [5.794, 5.808, 22.781], [0.441, 4.548, 23.105], [0.439, 8.845, 26.889], [7.438, 6.039, 26.829], [7.538, 4.604, 23.086], [2.188, 4.747, 26.461], [7.437, 2.161, 25.363], [0.418, 7.033, 23.209], [8.663, 6.496, 14.869], [0.439, 2.16, 25.362], [5.688, 3.28, 25.067], [6.304, 0.844, 17.796], [2.159, 4.128, 21.318], [2.441, 6.976, 21.213], [5.691, 0.754, 24.88], [9.189, 4.746, 26.461], [0.436, 0.786, 26.833], [3.566, 10.373, 18.448], [7.175, 6.171, 15.658], [7.477, 6.256, 17.34], [3.622, 2.096, 19.678], [4.744, 6.194, 17.263], [7.273, 10.499, 14.564], [8.496, 4.256, 9.101], [7.029, 1.898, 15.973], [8.799, 6.967, 21.142], [2.156, 6.431, 18.075], [3.297, 6.38, 14.896], [6.2, 9.503, 16.51], [9.238, 2.085, 16.888], [1.651, 1.556, 21.229], [9.81, 4.595, 17.841], [5.826, 7.42, 21.55], [0.452, 8.38, 16.218], [2.615, 4.651, 15.207], [8.428, 5.823, 19.278], [8.87, 8.843, 14.772], [2.989, 3.729, 13.838], [0.391, 2.416, 19.191], [7.275, 9.751, 22.68], [7.15, 8.547, 19.821], [5.939, 4.45, 21.18], [0.557, 8.234, 21.205], [3.753, 6.312, 18.628], [10.077, 7.595, 18.763], [3.885, 9.838, 23.029], [8.594, 9.28, 17.141], [4.549, 5.959, 12.677], [9.493, 2.998, 18.296], [3.303, 3.914, 16.552], [9.119, 9.454, 21.222], [7.677, 8.368, 21.402], [10.172, 8.868, 17.643], [0.429, 9.864, 22.96]]}, "structure_after_r2SCAN": {"cell_angstrom": [10.5, 10.5, 32.0], "elements": "O Si O O O O O O O O O O O Si Si Si O O Si Si O O O O Si Si O Si Si O Si O Si O O O O Si O Si Si O O O Si O O O O O Si O O O O O O O Si O Si O Si O O Si Si Si Si O O O O Hf O O O Hf O O O Hf O O Hf O O Hf Hf O O Hf O O O O Hf O O O O Hf Hf O Hf O Hf Hf O Hf O O O Hf O O Hf O O Hf O O O Hf Hf O Hf O O O O Hf Hf O O Hf O O O O O Hf O O Tc O O O O Na Na O O O Na O O O O O Tc Na Na O O O O O Na Tc O O O O Tc O O Tc Tc O", "tags": "100110001110111100110010000011100110110001111101011010011110000111001100121121222111221122211111122121222221211212221121221121112212211221112221111111111111111111111111111111111111", "positions_angstrom": [[7.779, 9.176, 12.225], [8.002, 7.991, 5.997], [7.133, 3.147, 7.368], [7.977, 6.45, 9.302], [1.099, 6.156, 10.424], [8.863, 3.274, 5.46], [6.727, 7.056, 5.61], [1.797, 2.548, 8.447], [9.85, 7.324, 12.006], [8.048, 2.873, 19.18], [3.195, 7.704, 9.872], [3.029, 1.208, 6.533], [10.361, 9.878, 12.038], [6.828, 10.377, 13.04], [9.985, 3.322, 11.758], [3.338, 6.86, 13.38], [7.755, 9.486, 5.335], [6.931, 1.698, 5.111], [4.867, 4.973, 11.473], [3.833, 9.813, 12.225], [6.109, 5.636, 7.743], [7.339, 0.576, 7.471], [10.381, 3.352, 10.145], [2.779, 5.827, 8.348], [5.842, 5.8, 6.156], [6.678, 1.872, 8.238], [9.803, 2.257, 7.916], [6.895, 0.259, 5.913], [4.323, 8.789, 9.421], [1.832, 6.486, 12.848], [0.535, 6.203, 11.977], [10.271, 7.116, 8.128], [10.006, 3.238, 6.597], [2.415, 0.237, 12.105], [5.611, 3.52, 11.719], [5.298, 10.439, 5.915], [0.901, 4.843, 15.591], [6.926, 2.594, 11.388], [10.113, 4.796, 7.043], [2.876, 5.554, 6.749], [8.895, 7.682, 8.786], [7.033, 2.327, 9.732], [8.348, 3.343, 11.702], [5.68, 7.917, 9.126], [9.226, 8.781, 11.61], [0.244, 1.99, 12.322], [8.03, 8.326, 7.581], [3.452, 4.978, 10.645], [1.516, 6.285, 6.164], [5.171, 10.252, 13.008], [0.868, 0.594, 11.687], [4.183, 9.732, 8.08], [6.979, 1.156, 12.008], [0.881, 2.665, 5.948], [4.234, 6.1, 6.025], [9.132, 8.741, 9.96], [3.444, 8.398, 12.867], [4.375, 9.78, 10.669], [2.621, 6.168, 9.897], [3.01, 3.944, 6.555], [10.464, 6.344, 6.704], [6.355, 4.455, 5.341], [4.367, 0.51, 7.118], [10.446, 4.732, 12.342], [0.669, 0.846, 10.043], [6.339, 6.453, 9.142], [2.219, 2.569, 6.867], [7.271, 3.165, 5.755], [0.412, 2.178, 9.172], [5.927, 5.588, 10.395], [9.401, 7.14, 5.698], [5.075, 1.674, 8.021], [5.895, 1.721, 21.144], [9.142, 9.814, 26.527], [3.871, 4.815, 19.52], [4.129, 7.596, 19.312], [5.642, 8.351, 25.134], [9.269, 5.592, 22.892], [2.142, 0.574, 24.947], [2.143, 3.099, 25.135], [7.393, 0.608, 26.903], [5.542, 0.362, 22.749], [7.321, 1.654, 23.278], [0.352, 1.692, 23.36], [7.391, 7.232, 25.423], [3.891, 5.859, 26.895], [9.223, 4.224, 21.216], [3.862, 8.217, 21.608], [2.143, 9.816, 26.528], [3.894, 8.666, 26.955], [9.14, 0.568, 24.944], [4.004, 3.166, 21.453], [5.229, 9.772, 20.962], [0.622, 10.126, 18.385], [7.015, 4.772, 14.83], [3.915, 6.995, 23.309], [5.201, 0.599, 19.427], [3.893, 0.608, 26.898], [2.143, 8.349, 25.136], [6.459, 7.545, 15.284], [5.643, 5.825, 24.942], [0.365, 2.97, 21.755], [3.892, 1.984, 25.428], [9.142, 3.094, 25.139], [5.642, 4.568, 26.524], [7.389, 3.418, 26.954], [3.891, 7.235, 25.425], [2.161, 0.559, 19.574], [7.391, 8.666, 26.95], [2.151, 5.614, 22.8], [3.964, 1.783, 23.041], [0.394, 3.415, 26.954], [7.548, 7.02, 23.224], [5.643, 9.817, 26.527], [9.144, 8.345, 25.136], [0.39, 5.856, 26.904], [9.13, 0.244, 22.85], [2.338, 9.611, 20.957], [9.146, 5.818, 24.943], [2.01, 0.197, 22.864], [2.137, 5.823, 24.945], [3.893, 3.418, 26.953], [9.14, 1.667, 21.451], [7.496, 3.016, 21.697], [0.392, 7.229, 25.429], [3.977, 4.54, 22.99], [5.711, 5.635, 22.848], [0.396, 4.365, 23.181], [0.393, 8.665, 26.955], [7.392, 5.859, 26.895], [7.469, 4.438, 23.138], [2.142, 4.567, 26.527], [7.391, 1.981, 25.429], [0.368, 6.859, 23.262], [8.979, 6.757, 14.567], [0.393, 1.98, 25.428], [5.642, 3.1, 25.133], [6.442, 0.432, 18.028], [2.116, 4.028, 21.374], [2.387, 6.874, 21.284], [5.645, 0.574, 24.946], [9.142, 4.566, 26.527], [0.39, 0.606, 26.899], [3.604, 10.242, 18.565], [7.59, 6.255, 15.452], [8.043, 6.124, 17.099], [3.668, 2.002, 19.725], [5.329, 5.936, 17.44], [7.429, 10.568, 14.452], [8.482, 4.242, 9.21], [7.167, 1.391, 16.261], [8.86, 6.825, 21.208], [2.552, 6.175, 17.375], [3.366, 6.57, 14.952], [6.396, 8.707, 17.508], [9.363, 1.938, 16.892], [1.767, 1.493, 21.347], [9.973, 4.404, 17.945], [5.78, 7.276, 21.588], [0.638, 8.373, 16.172], [2.573, 4.863, 15.543], [8.655, 5.788, 19.254], [9.003, 9.081, 14.913], [2.953, 4.129, 14.05], [0.387, 2.186, 19.285], [7.209, 9.535, 22.781], [7.177, 8.114, 19.775], [5.806, 4.248, 21.264], [0.478, 8.102, 21.255], [3.96, 6.119, 18.437], [10.444, 7.42, 18.743], [3.831, 9.667, 23.096], [8.763, 9.086, 17.247], [4.572, 6.014, 12.655], [9.55, 2.82, 18.341], [3.194, 3.756, 16.649], [8.9, 9.379, 21.171], [7.626, 8.133, 21.422], [10.384, 8.721, 17.655], [0.324, 9.695, 22.907]]}, "run_times": ["melt and quench of 2 cells with the learned potential PET-MAD, 64 runs (180 atoms): 3,535 to 6,091 s each on 4 vCPUs (AMD EPYC).", "r²SCAN relaxation, 128 runs (180 atoms): 208 to 1,401 s each on 16 vCPUs (AMD EPYC, Intel Xeon).", "HSE06 single point (180 atoms): 2,008 s on 16 vCPUs (AMD EPYC)."]}